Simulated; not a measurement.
{"film": "amorphous In–Ga–Zn oxide (In:Ga:Zn = 2:1:1)", "defect": "one added H", "method": "Plane-wave PAW DFT in VASP 6.6.1, with the potentials In_d, Ga_d_GW, Zn, O and H, at 450 eV, in a periodic amorphous cell of about 72 metal atoms, made self-consistent at the one k-point (¼, ¼, ¼). Each run begins with a rough one in PBEsol, which in a charged cell gives a BRMIX warning, as it starts from neutral atoms. Every run is a single point at a structure that r²SCAN relaxed in our DFT code, in a cell that a learned potential had quenched. A defect's structure is a minimum from a search about one site. It needn't be the lowest there, nor its charge the stable one. The cell has one defect for about 100 O, and a uniform background cancels any charge. Its O are matched to the perfect film's by the least movement, which also names any vacant site, and a distance from the defect is from the nearest of that site and its H. r²SCAN and LAK are meta-GGAs, and HSE06 is a screened hybrid. A quadrupole coupling, as NMR sees it, is C_Q = eQV_zz/h, where V_zz is the largest principal value in size of the electric field gradient at the nucleus, with the atoms at rest and no spin. η is that tensor's asymmetry, from 0 to 1, and near 1 the sign of C_Q means little. Q is 2.85783 for ²H, −25.58 for ¹⁷O, 772 for ¹¹⁵In, 107 for ⁷¹Ga and 122 for ⁶⁷Zn, in mb (Pyykkö, Mol. Phys. 116, 1328, 2018), the last good to 8%. The cores are frozen, so their polarisation is left out. The atoms described are any H, any hydroxyl's O, the nearest metal to any H on metal and, where electrons are trapped, the nearby metal or pair of metals whose spheres gain most s electrons in r²SCAN. Beside an H, those must also match the metals that hold the electrons in our DFT code. If that leaves no O or no metal, the most changed one is added, which is that within 4 Å whose 1s level the defect moves most, up or down. In, Ga and Zn count as bonded to O within 2.65, 2.35 and 2.5 Å, and to H within 2.45, 2.2 and 2.25, and H to O within 1.3.", "film's_making": "The film is modelled by 8 cubic, periodic and stoichiometric cells of 171 atoms, with no surface and no hydrogen of their own. A learned potential cooled each from a melt, at 10 K/ps from 1,900 to 700 K, at no pressure. r²SCAN relaxed the cells to zero pressure, though a cube keeps a shear stress of about 1 GPa, and aged them: it put a vacancy (neutral, and +2) or a proton at each O, or a hydride beside each metal atom, relaxed, undid that and relaxed again, and kept any form that was over 0.04 eV lower with no O–O or metal–metal bond. A wider search can still find lower ones. A sputtered or ALD film isn't made so, and its structure may differ.", "known_errors": "Against PySCF's r²SCAN with all electrons in 11 small molecules, the gradients at In, Ga and Zn were on average 10 to 12% too small with the usual potentials, and 2 to 4% with semicore ones, which free the next s and p shells. With either they were about 4% too small at O, and 3% too large at H. In four cells of amorphous InGaZnO₄, semicore potentials raised In's by 10%, Ga's by 9% and Zn's by 4%. No value here is corrected for that. In five defects' cells with the usual potentials, a cutoff of 600 eV or four k-points moved an element's in r²SCAN by under 1% on average. No larger cell was tried, and no second code has repeated a film.", "lab_check": "Against seven measured couplings of Zn, Ga and O in crystalline oxides and hydroxides, r²SCAN's median miss was 20%, which misses our bar of 15%, LAK's 20% and HSE06's 18%. r²SCAN's were 20 to 26% too small at three Ga, 43% at the one Zn, and up to 17% too large at three O. With semicore potentials, which we tried afterwards, its median miss was 18%. We found none at In or H, or in a film.", "series": "Quadrupole couplings: added H atoms in amorphous In–Ga–Zn oxide (In:Ga:Zn = 2:1:1)", "cell": {"name": "cell 6, site 108", "atoms_with_no_defect": "In36 Ga18 Zn18 O99", "side_Å": 13.0, "film's_density_g/cm³": 6.1}, "charge": "−1", "hydrogen_is": "H on metal", "atoms_within_4_Å_of_the_defect_or_described_below,_by_their_numbers_in_this_cell,_xyz_in_Å": "H 171: 0.00 0.00 0.00; Zn 54: -0.80 1.11 0.84; In 3: 1.33 0.30 -1.58; O 135: 2.18 1.10 0.36; O 81: -1.00 -2.40 0.48; O 129: 0.49 -1.61 -2.05; Ga 43: -1.15 -2.03 -1.35; O 88: -0.07 1.78 -2.12; Zn 56: 1.60 0.75 2.22; O 108: -2.33 -0.05 1.62; O 139: -2.32 1.71 -0.24; O 103: -2.42 -0.70 -1.47; O 116: 0.07 2.01 2.38; O 98: 0.64 -0.90 2.92; In 15: -1.24 -1.68 2.45; Ga 41: -3.36 -0.37 0.09; In 29: -2.14 1.37 -2.27; Zn 68: 1.82 2.98 -0.10; O 111: 3.10 -0.88 -1.54; Zn 69: 2.31 -2.54 -1.66; Zn 66: 1.84 -2.28 2.45", "about_this_form": ["This form came from a search for H on metal, which usually isn't the lowest at this charge: in r²SCAN a hydroxyl beside a metal–metal bond is often lower."], "nuclei": [{"nucleus": "²H of atom 171", "is": "an H on metal", "neighbours_(and_how_many_O_each_metal_has)": "Zn at 1.61 Å (3 O), In at 2.09 Å (5 O); nearest O at 2.46 and 2.65 Å", "C_Q_MHz": {"r²SCAN": 0.063, "LAK": 0.064, "HSE06": 0.064}, "η": {"r²SCAN": 0.22, "LAK": 0.22, "HSE06": 0.21}}, {"nucleus": "¹⁷O of atom 135", "is": "the most changed O within 4 Å", "neighbours_(and_how_many_O_each_metal_has)": "Zn at 1.96 Å (4 O), Zn at 1.98 Å (4 O), In at 2.25 Å (5 O), In at 2.29 Å (6 O)", "from_the_defect_Å": 2.46, "in_the_perfect_film": "Zn at 1.99 Å (4 O), Zn at 2.02 Å (5 O), Zn at 2.06 Å (4 O), In at 2.22 Å (6 O)", "moved_from_there_Å": 0.99, "in_the_perfect_film_in_r²SCAN": {"C_Q_MHz": -1.78, "η": 0.47}, "C_Q_MHz": {"r²SCAN": 4.64, "LAK": 4.48, "HSE06": 4.68}, "η": {"r²SCAN": 0.77, "LAK": 0.8, "HSE06": 0.77}}, {"nucleus": "⁶⁷Zn of atom 54", "is": "the nearest metal to an H on metal", "neighbours": "O at 1.95, 1.99 and 2.07 Å; H at 1.61 Å; nearest metal Zn at 2.79 Å", "from_the_defect_Å": 1.61, "in_the_perfect_film": "O at 1.92, 1.99, 1.99 and 2.13 Å; nearest metal Zn at 2.71 Å", "moved_from_there_Å": 0.29, "in_the_perfect_film_in_r²SCAN": {"C_Q_MHz": 26.7, "η": 0.98}, "C_Q_MHz": {"r²SCAN": 22.7, "LAK": 23.4, "HSE06": 23.5}, "η": {"r²SCAN": 0.18, "LAK": 0.17, "HSE06": 0.18}}], "other_atoms_within_4_Å": {"columns": "the atom (and its neighbours), its distance from the defect in Å, C_Q in MHz in the perfect film in r²SCAN, the same here in r²SCAN, LAK and HSE06, and η here in r²SCAN", "rows": ["In 3 (5 O and 1 H, was 6 O) 2.09 -221 -210 -207 -221 0.90", "O 81 (In2Ga) 2.65 3.94 3.84 3.41 4.15 0.83", "O 129 (InGa2Zn) 2.65 3.59 -3.29 -3.15 -3.42 0.96", "Ga 43 (4 O) 2.70 15.7 13.9 14.0 14.3 0.38", "O 88 (In2Ga) 2.77 4.56 4.23 3.90 4.48 0.33", "Zn 56 (4 O) 2.83 13.3 -10.5 -10.7 -10.8 0.92", "O 108 (InGaZn2) 2.84 2.57 3.17 3.01 3.29 0.62", "O 139 (In2Zn, was In2GaZn) 2.89 2.63 2.59 2.39 2.72 0.40", "O 103 (InGa2) 2.92 5.45 5.67 5.36 5.84 0.42", "O 116 (InZn3) 3.12 -1.85 -2.61 -2.48 -2.73 0.55", "O 98 (InZn3) 3.12 -1.59 2.01 1.85 2.10 0.88", "In 15 (5 O) 3.22 -167 -166 -165 -176 0.18", "Ga 41 (4 O, was 5 O) 3.39 23.8 22.8 23.0 23.5 0.19", "In 29 (6 O) 3.41 309 327 325 341 0.34", "Zn 68 (4 O, was 5 O) 3.49 -10.4 -18.9 -19.4 -19.8 0.27", "O 111 (In2Zn) 3.57 3.10 2.57 2.30 2.69 0.22", "Zn 69 (4 O) 3.81 -36.8 -38.2 -38.0 -40.8 0.13", "Zn 66 (4 O) 3.82 36.0 35.7 36.4 36.3 0.49"]}, "run_times": ["r²SCAN ground state, with core levels and field gradients, in VASP, 2 runs (171 to 172 atoms): 719 to 871 s each on 16 vCPUs (AMD EPYC).", "LAK ground state, with core levels and field gradients, in VASP (172 atoms): 717 s on 16 vCPUs (Intel Xeon).", "HSE06 ground state, with core levels and field gradients, in VASP (172 atoms): 2,837 s on 16 vCPUs (Intel Xeon)."]}